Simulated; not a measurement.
{"formula": "La2MnO2Se2", "space_group": "Cmc2_1", "property": "magnetic ground state among collinear orders", "method": {"name": "r²SCAN", "program": "dft", "known_error": "On insulators without a U in our tests, it told rightly whether a magnet has a net moment or is an antiferromagnet in 124 of 135, missed measured ordered moments by 0.4 μB on average, and gave an order to 9 of 22 that really have none. Its competing phases and elements may have used any of our builds. Put on one zero, their energies agreed within 0.13 meV per atom in nine of ten, but about one magnetic run in fifty ended in another state."}, "notes": ["The moments are spins alone, and a site's is that within a sphere whose radius is about 0.4 of its atom's shortest bond.", "A label such as Mn1 counts that element's sites, in the structure's order."], "caution": "Some of these results are doubtful; see the notes after them.", "values": {"magnetic_order": "antiferromagnetic", "kind_of_order_is_decided_in_this_method": true, "net_moment_μB_per_formula_unit": 0.0, "site_moments_μB": {"Mn1": [3.81, -3.81], "Mn2": [4.23, -4.23], "O3": [0.03, -0.03], "O4": [0.03, -0.03], "Se2": [0.03, -0.03]}, "list_of_orders": [{"order": "spins opposed in all of the Mn1–Mn2 pairs at 3.76 Å, none of the Mn1–Mn1 pairs at 4.02 Å, all of the Mn1–Mn2 pairs at 4.99 Å, all at 5.50 Å and all at 8.34 Å", "energy_meV_per_magnetic_atom": -66}, {"order": "the ground state's order (spins opposed in all of the Mn1–Mn2 pairs at 3.76 Å, none of the Mn1–Mn1 pairs at 4.02 Å, all of the Mn1–Mn2 pairs at 4.99 Å, all at 5.50 Å and none at 8.34 Å)", "energy_meV_per_magnetic_atom": -66}, {"order": "spins opposed in none of the Mn1–Mn2 pairs at 3.76 Å, all of the Mn1–Mn1 pairs at 4.02 Å, half of the Mn1–Mn2 pairs at 4.99 Å, all at 5.50 Å and all at 8.34 Å", "energy_meV_per_magnetic_atom": -61}, {"order": "parallel spins", "energy_meV_per_magnetic_atom": 0}]}, "structure": {"cell": {"a": 4.017, "b": 16.494, "c": 17.57}, "sites": [["La", "4a", 0, 0.0742, 0], ["La", "4a", 0, 0.0768, 0.3275], ["La", "4a", 0, 0.2258, 0.8224], ["La", "4a", 0, 0.2334, 0.5036], ["Mn", "4a", 0, 0.3645, 0.6644], ["Mn", "4a", 0, 0.4132, 0.136], ["O", "4a", 0, 0.2083, 0.9587], ["O", "4a", 0, 0.2115, 0.3682], ["O", "4a", 0, 0.3684, 0.776], ["O", "4a", 0, 0.3709, 0.553], ["Se", "4a", 0, 0.003, 0.1656], ["Se", "4a", 0, 0.2634, 0.1645], ["Se", "4a", 0, 0.4177, 0.9885], ["Se", "4a", 0, 0.4242, 0.3515]], "relaxed_in": "r²SCAN", "starting_structure": "a calculated one from the Materials Project"}, "ground_state": {"method": "r²SCAN", "program": "dft", "energy_above_hull_meV_per_atom": 18}, "notes_on_the_results": {"notes": ["By their coarse meshes of k-points, the list's energies can be several meV off.", "The crystal's relaxation began in space group Cc with 28 atoms in the primitive cell, and ended within 0.03 Å of the higher symmetry of space group Cmc2_1.", "The crystal lies 18 meV per atom above another structure of this formula, one built by analogy with a form of Ce₂MnO₂Se₂, in space group P-4m2.", "Spins are opposed in all of the Mn1–Mn2 pairs at 3.70 Å and in none of the Mn1–Mn1 pairs at 4.02 Å. The pairs that Se bridges at over 140° are Mn–Se–Mn at 5.46 Å (164°), all opposed.", "This is the lowest state found from 13 collinear starts. The list's distances and energies, per Mn, are from rougher runs with fewer k-points, on the structure relaxed from parallel spins. With the two compared states relaxed and with the full k-points, this state lies 70 meV per Mn below parallel spins. The order that is lowest in the list ends 0.1 meV per Mn above this one. The list leaves out further states, from −60 up.", "Without a U, the gap in r²SCAN of a compound with moments on an open d shell can be several times too narrow."]}}